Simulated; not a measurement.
{"formula": "Be", "space_group": "P6_3/mmc", "property": "relaxed structure and ground state", "method": {"name": "LAK", "program": "VASP 6.6.1", "in_general": "The crystal is relaxed with density functional theory in VASP, a plane-wave PAW code, using LAK, a meta-GGA functional, with spin. DFT starts from a learned potential's guess (PET-MAD or PET-OMat) where that lies near the starting structure, and from the starting structure too where the guess goes far. A few collinear magnetic orders are tried wherever a moment survives, and the relaxation keeps the starting symmetry unless such an order lowers it. All this is at 0 K, for perfectly ordered crystals, without zero-point energy, spin–orbit coupling, a Hubbard U or long-range dispersion forces. VASP gives the energies, forces and stresses, and our own optimiser moves the atoms and the cell, with the stress corrected for the finite cutoff."}, "values": {"volume_Å3_per_atom": 7.92, "density_g_per_cm3": 1.89, "formation_energy_eV_per_atom": 0.0, "band_gap_eV": 0.0, "magnetic_order": "none"}, "structure": {"cell": {"a": 2.266, "c": 3.565}, "sites": [["Be", "2c", "1/3", "2/3", 0.25]], "relaxed_in": "LAK", "starting_structure": "a measured one from the Crystallography Open Database", "before_relaxation": {"space_group": "P6_3/mmc", "cell": {"a": 2.285, "c": 3.584}, "sites": [["Be", "2c", "1/3", "2/3", 0.25]]}}, "measured": ["Measured at an unlisted temperature: a = 2.285 Å and c = 3.584 Å (Acta Crystallographica, Section B 40, 169, 1984; COD 9017314). The relaxed volume is 2.2% smaller."], "notes_on_the_results": {"notes": ["Relaxed Be: space group P6_3/mmc, 2 atoms in the primitive cell, 7.92 Å³ per atom, 1.89 g/cm³", "Neighbours: Be has 12 Be (6 at 2.21 and 6 at 2.27 Å) [anticuboctahedron].", "Formation energy: 0.000 eV per atom, from hcp Be (space group P6_3/mmc).", "Magnetism: no moments survive from a start with parallel spins.", "Band gap (LAK): none, so it is a metal. The density of states at the Fermi level, averaged over about 0.1 eV, is 0.06 per eV per atom."]}, "run_times": {"this_calculation": ["VASP, LAK single point (2 atoms, 320 k-points, spin-polarised, light settings): 9 s on 4 vCPUs (AMD EPYC).", "The learned potential PET-OMat, finite-difference Hessian to precondition DFT's relaxation, 2 runs (2 atoms): 7 s each on 4 vCPUs (Intel Xeon).", "VASP, LAK relaxation, 2 runs (2 atoms, 4 steps): 33 s (3,564 k-points) and 52 s (7,935 k-points) on 4 vCPUs (AMD EPYC).", "VASP, LAK single point with band energies (2 atoms, 3,179 k-points, bands at 472 k-points): 31 s on 4 vCPUs (AMD EPYC).", "Together these used 9.3 vCPU-minutes."]}}